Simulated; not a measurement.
{"fragment": "Al(CH3)Cp", "formula": "AlC6H8", "abbreviations": {"Cp": "cyclopentadienyl, C5H5"}, "face": "D0₂₃-ZrAl₃(110)", "about": "Part of a network of reactions for the thermal atomic layer deposition of ZrAl3 on itself. The slab was cut from the crystal at rev-vdW-DF2's lattice (a = 4.007, c = 17.296 Å), and is 8.6 Å thick, with its lowest 57% of atoms held and Al outermost. In rev-vdW-DF2 it had the lowest surface energy of 26 endings of 5 low-index faces that aren't polar, each in its smallest cell, at chemical potentials midway between those of the film's equilibria with its two neighbouring solids. In rev-vdW-DF2's tests of this slab with Cl, CO and an adatom, a finer k-mesh than the energies' moved an energy of adsorption by up to 0.03 eV (1.9%), a wider cell (where the site was the same) by 0.01 eV (0.7%), and more held layers by 0.05 eV (3.6%), where the percentages are of those energies' mean size. The film is taken to be this form of the crystal, though it may grow in another, or be amorphous.", "method": "Plane-wave PAW DFT. rev-vdW-DF2 made the structures and vibrations, from starts that learned potentials proposed, and r²SCAN+rVV10, optB88-vdW and RPBE are single points on those structures. optB88-vdW is close kin to rev-vdW-DF2, so their agreement shows little, and RPBE has no dispersion, so it binds large fragments too weakly. A star marks what is adsorbed. Each fragment is alone in its cell on a clean face, where a film that grows is crowded and rough. Energies are electronic, with no zero-point energy unless they say so. The slab is Al66Zr18, with its lowest 48 atoms held, in a cell of 1.47 nm² by 25 Å, with a dipole correction. Its k-mesh is 2×2 shifted for structures and 3×3 shifted for energies, which are extrapolated from a Gaussian smearing of 0.2 eV. Each energy had a search for lower electronic states. rev-vdW-DF2's also tested for a magnet, and the other methods have spin only where it found one. Free molecules and solids were relaxed in rev-vdW-DF2 too, in cells and meshes of their own, and each method has one cutoff for them and the slab. Atoms count as bonded within 1.22 times the sum of their covalent radii plus 0.1 Å, and hollows of different stacking aren't told apart. Wavenumbers are with the slab held still, so by the reduced mass the stretch of a bond to one of its atoms is too low, by up to about half where that atom is much the lighter.", "search": "The learned potential PET-MAD relaxed 112 starts, which were made by docking it at random sites. It then tried 96 changes to the lowest. Another learned potential relaxed 144 more starts. DFT relaxed 5 of the proposed structures.", "known_errors": ["Against 9 binding energies of H, O and small molecules on Ru, Rh and Ir, derived from measurements, the mean absolute error was 0.33 eV (29% of the mean size) in rev-vdW-DF2, 0.49 (43%) in r²SCAN+rVV10, 0.33 (29%) in optB88-vdW and 0.29 (25%) in RPBE. In rev-vdW-DF2, all of them were too strong. RPBE's error is mostly that of NH₃ and two alkanes, which it binds too weakly or not at all. In rev-vdW-DF2, 7 differences between them of over 0.2 eV (0.61 on average) were 25% off, and 100% had the right sign. So rev-vdW-DF2 missed our pass mark (0.2 eV and 25%, with differences under 50% off and 85% right in sign). Trends between faces are barely tested. No measured case had a halogen, a precursor or a large ligand, or was on Mo or a compound.", "In all 26 whole reactions that were checked against tabulated enthalpies (of metal halides, carbonyls and RuO₄), all four methods put the way from the gaseous precursor to the film too far uphill, by a mean 1.6 to 1.9 eV a molecule (47% to 57% of the mean size). Their spread doesn't show this error, and how it's shared among the steps is unknown.", "A random 75 early fragments were searched again, about three times as hard and from another seed. In rev-vdW-DF2 that found a state over 0.1 eV lower (3% of a mean formation energy) in 6 of them, by at most 0.8 eV. The larger ones among them had had about 50 to 65 starts on PET-MAD, where later ones have 112."], "first_starts_that_became_something_else_on_PET-MAD": {"Al(Cp)* + CH3*": 1}, "formation_energy_eV": {"reaction": "Al(solid) + 6 CH4(g) → Al(CH3)(Cp)* + 8 H2(g)", "rev-vdW-DF2": 5.28, "r²SCAN+rVV10": 6.03, "optB88-vdW": 5.16, "RPBE": 6.88, "range": "1.72 eV, 29% of their mean size (0.87 eV without RPBE)", "signs": "agree"}, "in_rev-vdW-DF2": {"bonded": "Al to 2 Al and 1 Zr; C to 1 Al", "bonds_to_the_slab_Å": {"Al1–Al(s)": [2.82, 2.83], "Al1–Zr(s)": [2.86], "C6–Al(s)": [2.31]}, "own_bonds_Å": {"Al1–C2": 2.02, "C6–C8": 1.42, "Al1–C10": 2.25, "C8–C10": 1.41, "Al1–C12": 2.52, "C10–C12": 1.45, "C6–C14": 1.43, "C12–C14": 1.39}, "bader_charge_e": -0.44, "bader_charges_e": {"Al1": 1.05, "C2": -0.71, "C6": -0.34, "C8": -0.07, "C10": -0.35, "C12": -0.15, "C14": -0.07}, "work_function_eV": {"clean": 4.21, "with_it": 3.93}, "d_band_centre_of_the_bonded_atoms_when_clean_eV": 1.24, "largest_move_of_a_slab_atom_Å": 0.11, "wavenumbers_cm-1": "41 50 70 102 121 130 144 170 180 206 231 279 556 569 586 621 642 717 747 760 821 824 850 866 978 1006 1044 1052 1104 1178 1237 1341 1347 1386 1401 1406 1435 2907 2974 2979 3080 3098 3119 3125 3140", "poses_and_their_eV_above_it_on_the_structures_mesh": [["Al to 2 Al and 1 Zr; C to 1 Al", 0.0], ["Al to 3 Al and 1 Zr; C to 1 Al", 0.04]], "structure_Å": "Al1 0.00 0.00 1.36; C2 1.66 0.21 2.49; H3 2.16 1.16 2.25; H4 1.37 0.24 3.55; H5 2.41 -0.59 2.39; C6 -3.40 0.24 2.37; H7 -4.48 0.25 2.20; C8 -2.61 -0.92 2.59; H9 -2.92 -1.95 2.41; C10 -1.35 -0.52 3.09; H11 -0.63 -1.19 3.55; C12 -1.40 0.93 3.24; H13 -0.61 1.55 3.66; C14 -2.64 1.37 2.80; H15 -2.98 2.41 2.77; Zr(s) -0.61 -0.28 -1.42; Al(s) -1.10 2.22 0.03; Al(s) 2.06 -0.88 -0.37; Al(s) -3.10 0.17 0.08"}, "doubts": ["Some of these results are doubtful; see the notes after them."], "notes_on_the_results": {"doubts": ["In DFT 2 of its 5 starts didn't stay whole, and the lowest of those became Al(CH3)* + (Cp)*, so this minimum may be a high and short-lived one, whose energy is no guide to how strongly the face binds it."]}, "run_times": ["a search for a fragment's poses with the learned potential PET-MAD (99 atoms): 1,008 s on 16 vCPUs (AMD EPYC).", "relaxations with a learned potential, and not DFT (99 atoms): 47 s on one shared H100.", "rev-vdW-DF2 relaxation of a slab, 6 runs (84 to 99 atoms): 34 to 412 s each on 16 vCPUs (AMD EPYC, Intel Xeon).", "rev-vdW-DF2 single point on a slab, with a search for lower electronic states, 4 runs (84 to 99 atoms): 63 to 367 s each on 16 vCPUs (AMD EPYC, Intel Xeon).", "r²SCAN+rVV10 single point on a slab, with a search for lower electronic states, 2 runs (84 to 99 atoms): 99 to 265 s each on 16 vCPUs (AMD EPYC, Intel Xeon).", "optB88-vdW single point on a slab, with a search for lower electronic states, 2 runs (84 to 99 atoms): 56 to 67 s each on 16 vCPUs (AMD EPYC, Intel Xeon).", "RPBE single point on a slab, with a search for lower electronic states, 2 runs (84 to 99 atoms): 31 to 105 s each on 16 vCPUs (AMD EPYC, Intel Xeon).", "rev-vdW-DF2 force constants of an adsorbate by finite differences in the DFT code, 3 runs (99 atoms): 302 to 878 s each on 16 vCPUs (AMD EPYC, Intel Xeon)."]}